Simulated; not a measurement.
{"formula": "SnS1.889Te0.111", "space_group": "P-3m1", "property": "random alloy", "of": {"alloy": "Sn(S1-xTex)2", "x": 0.056}, "method": {"name": "r²SCAN+rVV10 on a special quasirandom cell of 81 atoms, at 0 K and without the entropy of mixing; the gap is HSE06's without spin–orbit coupling, self-consistent on one k-point, plus what a dense mesh adds in the end members, and with degenerate band edges averaged", "program": "The DFT code, and icet 4.0 for the arrangement", "known_error": "In our tests on 150 semiconductors to which it gave 1 to 4 eV, HSE06 missed the measured gap by 0.3 eV on average, and was up to about 1 eV too narrow in ionic ones."}, "notes": ["In our tests two codes' mixing energies differed by up to 1.3 meV per atom, which here would be 0.04 eV in the interaction parameter.", "The cell holds only 3 Te atoms, so it is a rough stand-in for a random alloy.", "The distances are means over each shared site's 3 nearest atoms.", "Coordinates of k are in the reciprocal axes of the conventional cell."], "values": {"band_gap_eV": 1.7, "band_gap_with_spin_orbit_eV": 1.64, "gap_type": null, "bowing_at_this_x_eV": null, "end_members_gaps_in_this_structure_eV": {"SnS2": 2.32}, "mixing_energy_meV_per_atom": 10.7, "interaction_parameter_eV_per_shared_site": 0.307, "formation_energy_eV_per_atom": -0.49, "density_g_per_cm3": 4.5, "volume_Å3_per_atom": 23.79, "volume_above_vegards_law_percent": 1.1, "mean_nearest_neighbour_distances_Å": {"Sn–S": 2.58, "Sn–Te": 2.85}}, "structure": {"cell": {"a": 3.685, "c": 6.069}, "sites": [["Sn", "1a", 0, 0, 0], [{"S": 0.944, "Te": 0.056}, "2d", "1/3", "2/3", 0.244]], "relaxed_in": "r²SCAN+rVV10", "starting_structure": "one between the relaxed SnS2 and SnTe2, both begun in the structure of SnS2, which is a measured one from the Crystallography Open Database"}, "ground_state": {"method": "r²SCAN+rVV10", "program": "dft", "energy_above_hull_meV_per_atom": 13}, "notes_on_the_results": {"notes": ["The valence top has only 10% of its weight near k = (0.09, 0.09, 0). So the gap is neither direct nor indirect, and may be that of an impurity level within SnS2's gap.", "The gap with spin–orbit coupling is HSE06's, less the 0.06 eV that the coupling takes from r²SCAN+rVV10's gap in this cell.", "The bowing has no value, since SnTe2 has no gap in this structure.", "The structure is the supercell's average, in SnS2's symmetry, and the atoms lie up to 0.36 Å from its sites. A learned potential took the relaxation's first steps, and DFT finished it.", "The formation energy is relative to grey Sn, orthorhombic S₈ and trigonal Te."]}, "run_times": {"this_property": ["The learned potential PET-MAD, first guess at the structure, which DFT may not use, 2 runs (3 atoms): 9 to 13 s each on 4 vCPUs (Intel Xeon).", "r²SCAN+rVV10 single point, 2 runs (3 atoms): 8 s (108 k-points) and 10 s (144 k-points, spin-polarised) on 4 vCPUs (AMD EPYC 7R43).", "r²SCAN+rVV10 relaxation, 2 runs (3 atoms): 5 s (144 k-points, 7 steps) and 12 s (700 k-points, 4 steps) on 4 vCPUs (Intel Xeon).", "r²SCAN+rVV10 single point with band energies, 3 runs (3 atoms, 196 k-points): from 3 s (bands at 15 k-points) to 5 s (bands at 127 k-points) on 4 vCPUs (Intel Xeon 6975P-C), summing to 12 s.", "r²SCAN+rVV10+SOC single point with band energies (3 atoms, 108 k-points, bands at 12 k-points): 4 s on 4 vCPUs (Intel Xeon 6975P-C).", "r²SCAN+rVV10 single point, 5 runs (3 atoms): from 6 s (450 k-points, light settings) to 9 s (216 k-points) on 4 vCPUs (Intel Xeon), summing to 39 s.", "r²SCAN+rVV10 relaxation (3 atoms, 450 k-points, 10 steps): 18 s on 4 vCPUs (Intel Xeon).", "r²SCAN+rVV10 relaxation, 2 runs: 23 s (3 atoms, 2,560 k-points, 9 steps) and 2.8 min (81 atoms, 2×2×2 k-mesh, 7 steps) on 16 vCPUs (Intel Xeon).", "r²SCAN+rVV10 single point with band energies, 2 runs (3 atoms): 4 s (27 k-points, bands at 7 k-points) and 15 s (450 k-points, bands at 258 k-points) on 4 vCPUs (Intel Xeon).", "r²SCAN+rVV10 single point with band energies (81 atoms, 1 k-point, bands at 14 k-points): 61 s on 16 vCPUs (Intel Xeon).", "The learned potential PET-MAD, relaxations of the shaken end members, with the choice of their supercell (81 atoms): 31 s on 4 vCPUs (Intel Xeon).", "HSE06 single point with band energies, 3 runs (3 atoms, bands at 7 k-points): from 12 s (27 k-points) to 27 s (196 k-points) on 16 vCPUs (Intel Xeon), summing to 52 s.", "icet and the learned potential PET-MAD, search for a special quasirandom structure, and its relaxation to start DFT from (81 atoms): 40 s on 4 vCPUs (Intel Xeon).", "r²SCAN+rVV10+SOC single point with band energies (3 atoms, 27 k-points, bands at 7 k-points): 7 s on 4 vCPUs (Intel Xeon).", "r²SCAN+rVV10+SOC single point with band energies (81 atoms, 1 k-point, bands at 2 k-points): 2.6 min on 16 vCPUs (Intel Xeon).", "HSE06 single point with unfolded bands (81 atoms, 1 k-point, bands at 6 k-points): 35 min on 16 vCPUs (Intel Xeon).", "Together these used 12 vCPU-hours.", "Of these, the runs added for a random alloy's supercell (methods run: a learned potential, r²SCAN+rVV10, HSE06, r²SCAN+rVV10+SOC) used 12 vCPU-hours.", "A calculation may also rest on runs that weren't added for it.", "Its runs, timed or not, include those on its pure end members."]}}